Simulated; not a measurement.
{"formula": "Na4CuAuP2", "space_group": "C2/m", "property": "spin–orbit splittings at the band edges", "method": {"name": "r²SCAN with spin–orbit coupling", "program": "dft", "known_error": "In our tests on 11 semiconductors with no atom heavier than tellurium, r²SCAN's split-off energies were typically 5% under the measured ones (in Carrier and Wei, arXiv:cond-mat/0403409), while its gaps are usually too narrow, and its spin splittings have had only one test against measurement (Sakano et al., arXiv:1205.3005)."}, "notes": ["The bands, and so the gap, were made self-consistent with spin–orbit coupling, with no atom moved.", "The crystal has an inversion, which with time reversal keeps every level twofold, so no band's spins are split.", "Coordinates of k are in the reciprocal axes of the conventional cell."], "structure": {"cell": {"a": 6.937, "b": 8.636, "c": 5.398, "beta": 91.29}, "sites": [["Na", "8j", 0.1442, 0.3247, 0.2511], ["Cu", "2a", 0, 0, 0], ["Au", "2c", 0, 0, 0.5], ["P", "4i", 0.271, 0, 0.2311]], "relaxed_in": "r²SCAN", "starting_structure": "a calculated one from the Open Quantum Materials Database"}, "values": {"r²SCAN_gap_without_the_coupling_eV": 0.7, "r²SCAN_gap_with_the_coupling_eV": 0.61, "valence_top_at": "near k = (0.58, 0, 0)", "conduction_bottom_at": "Γ", "valence_spin_splitting_meV": 0, "valence_spin_splitting_coefficient_α_eV_Å": 0, "conduction_spin_splitting_meV": 0, "conduction_spin_splitting_coefficient_α_eV_Å": 0}, "ground_state": {"method": "r²SCAN", "program": "dft", "energy_above_hull_meV_per_atom": 0, "magnetic_order": "none"}, "notes_on_the_results": {"notes": ["Without the coupling, neither edge is a threefold level that lies clear of the other bands, so no split-off energy is given.", "The remaining notes are on the crystal's structure and ground state.", "At its size, the gap in r²SCAN is typically 20 to 40% too narrow, by our tests, and can be under half the real one."]}, "run_times": {"this_property": ["r²SCAN+SOC single point with band energies (8 atoms, 96 k-points, with a search for the band edges over many further k-points): 10 s on 16 vCPUs (Intel Xeon)."]}}